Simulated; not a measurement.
{"formula": "CsTlAgCl3", "space_group": "P2_1/m", "property": "Bader charges", "method": {"name": "r²SCAN+rVV10, with Bader's analysis of the density", "program": "our DFT code", "known_error": "In our tests on over 100 crystals, our DFT code's and VASP's mean charges of an element differed by 0.01 e in the median, and by about 0.3 e at most, in perchlorates, where our DFT code's match a calculation with all the electrons."}, "notes": ["Sites are numbered by element in the order of the structure's list, and are given only where an element's atoms differ by 0.05 e or more.", "A Bader charge is not an oxidation state: in a salt it's usually smaller, and in an alloy it also counts how the atoms share the space.", "Our own script averages the atoms' charges, and gives any maximum of the density on a bond between two like atoms of a non-metal or metalloid to those atoms.", "The values leave out spin–orbit coupling.", "The remaining notes are on the crystal's structure and ground state.", "r²SCAN+rVV10 puts Cu's and Ag's filled d levels too high, so such a compound's gap is typically 1 to 2 eV too narrow, and can close."], "structure": {"cell": {"a": 9.69, "b": 4.348, "c": 9.969, "beta": 101.49}, "sites": [["Cs", "2e", 0.1765, 0.25, 0.2175], ["Tl", "2e", 0.65, 0.25, 0.1634], ["Ag", "2e", 0.1158, 0.25, 0.6188], ["Cl", "2e", 0.1065, 0.25, 0.8675], ["Cl", "2e", 0.58, 0.25, 0.8593], ["Cl", "2e", 0.8299, 0.25, 0.5036]], "relaxed_in": "r²SCAN+rVV10", "starting_structure": "a calculated one from the Alexandria database"}, "values": {"mean_charges_e": {"Cs": 0.86, "Tl": 0.71, "Ag": 0.54, "Cl": -0.71}, "charges_of_unlike_sites_e": {"Cl1": -0.71, "Cl2": -0.75, "Cl3": -0.66}, "mean_basin_volumes_Å3": {"Cs": 37.0, "Tl": 31.1, "Ag": 22.4, "Cl": 32.2}}, "ground_state": {"method": "r²SCAN+rVV10", "program": "our DFT code", "energy_above_hull_meV_per_atom": 51, "magnetic_order": "none"}, "notes_on_the_results": {"notes": ["The basins leave out 9% of the cell, where the density is under 0.001 electrons per bohr³."]}, "run_times": {"this_property": ["Our DFT code, r²SCAN+rVV10 single point with Bader charges (12 atoms, 90 k-points): 24 s on 16 vCPUs (Intel Xeon)."]}}